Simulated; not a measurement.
{"series": "the dangling bonds of one stack, in a stack of SiO₂ on 4H-SiC(11-20)", "what_changes": "its site", "about": "These values are gathered from the members' own records, and the series may have further members that aren't given here. A pair of members is compared in the methods that have both. The methods disagree on it if two put it in opposite orders, each by more than any stated margin, and it's otherwise too close to tell if one is within that margin. Signs are counted likewise. A percentage is null where the mean size is within the margin. Agreement between methods doesn't show that they're right.", "quantities": [{"quantity": "the level +1/0, in eV over the valence edge of 4H-SiC", "methods_and_checks": ["Plane-wave PAW DFT, with waves that fade out about a cutoff of 510 eV and end at 561, the one k-point (¼, ¼, ¼) and 0.01 eV of Gaussian smearing. The meta-GGA r²SCAN and the screened hybrid HSE06 each relaxed all the atoms, at a fixed lattice. Each cell is a periodic stack of 200 to 350 atoms or so, and a charge's images are corrected for in a model of layered dielectrics. Each charge has the lowest form that a search found near that site with the charge kept at the defect. Where a level lies outside the stack's gap, one of its charges is only metastable, and may lie several eV over a form that gives its carrier to the bands. A layer's band edges are calculated apart, in the same functional on a k-mesh, and lined up by the potential at its inner atoms. They are the bulk material's, and lack a thin layer's confinement, though a monolayer's are those of the lone sheet. A crystal's have r²SCAN's shift from spin–orbit coupling, which nothing else has, and a glass's lie in the tails of its bands. Against 10 measured levels of dangling bonds at Si and SiC under SiO₂, HSE06 was 0.58 eV off on average (28% of the gap). That failed our check, as it did no better between like cases than predicting no change. On Si its +1/0 levels were on average 0.31 eV too low (28%), and its 0/−1 levels 0.13 eV too high (12%). On SiC those of a C adatom over a second-layer C, which may not be the measured centre, were 2.01 eV too high (62%). On the hollow site, which was tried afterwards, its +1/0 level was 0.43 eV too low (13%), and its 0/−1 level 0.92 eV too high (28%). Against 46 measured levels of main-group defects in bulk crystals, placed in the middle of such stacks' channels, HSE06 gave a value for 43, and was 0.13 eV off on average (7% of the gap). That missed our marks, but beat predicting no change between like cases. Against 24 measured levels of transition metals placed likewise, HSE06 was 0.18 eV off on average (13% of the gap). That passed our check. Against 9 measured levels in insulators, which are less surely assigned, HSE06 gave a value for 7, and was 0.54 eV off on average (8% of the insulator's calculated gap), mostly too low. That missed our marks, but beat predicting no change between like cases. Against 36 measured valence offsets at insulators, HSE06 was 0.73 eV off on average (36% of their size), mostly too low. That missed our marks, but beat predicting no change between like cases. HSE06's isotropic hyperfine couplings were a median of 22% from 9 measured ones. That missed our marks, but beat predicting no change between like cases."], "members": [{"member": "a dangling bond on C, backed by three Si, 0.9 Å into the 4H-SiC from interface 1, 4H-SiC(11-20) under SiO₂ (at H161)", "HSE06": -0.14, "HISS": -0.09, "TASK": -0.39}, {"member": "a dangling bond on C, backed by three Si, 0.9 Å into the 4H-SiC from interface 2, 4H-SiC(11-20) under SiO₂ (at H163)", "note": "In r²SCAN the search found a lower electronic state for charge +1, whose energy is given without a relaxation of its own.", "HSE06": -0.11, "HISS": -0.04, "TASK": -0.24, "r²SCAN": -0.11}, {"member": "a dangling bond on Si, backed by three C, 0.8 Å into the 4H-SiC from interface 1, 4H-SiC(11-20) under SiO₂ (at H162)", "note": "In charge +1 the atoms ended in different forms in HSE06 and r²SCAN, so part of their difference is one of structure.", "HSE06": 1.57, "HISS": 1.85, "TASK": 1.28, "r²SCAN": 1.11}, {"member": "a dangling bond on Si, backed by three C, 0.8 Å into the 4H-SiC from interface 2, 4H-SiC(11-20) under SiO₂ (at H164)", "HSE06": 1.69, "HISS": 1.98, "TASK": 1.42, "r²SCAN": 1.24}], "agreement": {"margin": 0.05, "HISS against HSE06": {"on_each_member's_sign": {"agree": 3, "disagree": 0, "too_close_to_tell": 1}, "on_each_pair's_order": {"agree": 5, "disagree": 0, "too_close_to_tell": 1}, "mean_difference": 0.173, "mean_absolute_difference_as_percent_of_the_mean_size": 19.7, "mean_absolute_difference_in_changes_between_members_as_percent_of_their_mean_size": 13.0}, "TASK against HSE06": {"on_each_member's_sign": {"agree": 4, "disagree": 0}, "on_each_pair's_order": {"agree": 5, "disagree": 0, "too_close_to_tell": 1}, "mean_difference": -0.235, "mean_absolute_difference_as_percent_of_the_mean_size": 26.8, "mean_absolute_difference_in_changes_between_members_as_percent_of_their_mean_size": 7.0}, "r²SCAN against HSE06": {"on_each_member's_sign": {"agree": 3, "disagree": 0}, "on_each_pair's_order": {"agree": 3, "disagree": 0}, "mean_difference": -0.303, "mean_absolute_difference_as_percent_of_the_mean_size": 27.0, "mean_absolute_difference_in_changes_between_members_as_percent_of_their_mean_size": 25.6}}}, {"quantity": "the level 0/−1, in eV over the valence edge of 4H-SiC", "methods_and_checks": ["Plane-wave PAW DFT, with waves that fade out about a cutoff of 510 eV and end at 561, the one k-point (¼, ¼, ¼) and 0.01 eV of Gaussian smearing. The meta-GGA r²SCAN and the screened hybrid HSE06 each relaxed all the atoms, at a fixed lattice. Each cell is a periodic stack of 200 to 350 atoms or so, and a charge's images are corrected for in a model of layered dielectrics. Each charge has the lowest form that a search found near that site with the charge kept at the defect. Where a level lies outside the stack's gap, one of its charges is only metastable, and may lie several eV over a form that gives its carrier to the bands. A layer's band edges are calculated apart, in the same functional on a k-mesh, and lined up by the potential at its inner atoms. They are the bulk material's, and lack a thin layer's confinement, though a monolayer's are those of the lone sheet. A crystal's have r²SCAN's shift from spin–orbit coupling, which nothing else has, and a glass's lie in the tails of its bands. Against 10 measured levels of dangling bonds at Si and SiC under SiO₂, HSE06 was 0.58 eV off on average (28% of the gap). That failed our check, as it did no better between like cases than predicting no change. On Si its +1/0 levels were on average 0.31 eV too low (28%), and its 0/−1 levels 0.13 eV too high (12%). On SiC those of a C adatom over a second-layer C, which may not be the measured centre, were 2.01 eV too high (62%). On the hollow site, which was tried afterwards, its +1/0 level was 0.43 eV too low (13%), and its 0/−1 level 0.92 eV too high (28%). Against 46 measured levels of main-group defects in bulk crystals, placed in the middle of such stacks' channels, HSE06 gave a value for 43, and was 0.13 eV off on average (7% of the gap). That missed our marks, but beat predicting no change between like cases. Against 24 measured levels of transition metals placed likewise, HSE06 was 0.18 eV off on average (13% of the gap). That passed our check. Against 9 measured levels in insulators, which are less surely assigned, HSE06 gave a value for 7, and was 0.54 eV off on average (8% of the insulator's calculated gap), mostly too low. That missed our marks, but beat predicting no change between like cases. Against 36 measured valence offsets at insulators, HSE06 was 0.73 eV off on average (36% of their size), mostly too low. That missed our marks, but beat predicting no change between like cases. HSE06's isotropic hyperfine couplings were a median of 22% from 9 measured ones. That missed our marks, but beat predicting no change between like cases."], "members": [{"member": "a dangling bond on C, backed by three Si, 0.9 Å into the 4H-SiC from interface 1, 4H-SiC(11-20) under SiO₂ (at H161)", "HSE06": 1.88, "HISS": 2.33, "TASK": 1.46, "r²SCAN": 1.49}, {"member": "a dangling bond on C, backed by three Si, 0.9 Å into the 4H-SiC from interface 2, 4H-SiC(11-20) under SiO₂ (at H163)", "note": "In r²SCAN the search found a lower electronic state for charge +1, whose energy is given without a relaxation of its own.", "HSE06": 1.94, "HISS": 2.4, "TASK": 1.56, "r²SCAN": 1.57}, {"member": "a dangling bond on Si, backed by three C, 0.8 Å into the 4H-SiC from interface 1, 4H-SiC(11-20) under SiO₂ (at H162)", "note": "In charge +1 the atoms ended in different forms in HSE06 and r²SCAN, so part of their difference is one of structure.", "HSE06": 2.82, "HISS": 3.33, "TASK": 2.74, "r²SCAN": 2.42}, {"member": "a dangling bond on Si, backed by three C, 0.8 Å into the 4H-SiC from interface 2, 4H-SiC(11-20) under SiO₂ (at H164)", "HSE06": 2.94, "HISS": 3.43, "TASK": 2.84, "r²SCAN": 2.57}], "agreement": {"margin": 0.05, "HISS against HSE06": {"on_each_member's_sign": {"agree": 4, "disagree": 0}, "on_each_pair's_order": {"agree": 6, "disagree": 0}, "mean_difference": 0.478, "mean_absolute_difference_as_percent_of_the_mean_size": 19.9, "mean_absolute_difference_in_changes_between_members_as_percent_of_their_mean_size": 5.2}, "TASK against HSE06": {"on_each_member's_sign": {"agree": 4, "disagree": 0}, "on_each_pair's_order": {"agree": 6, "disagree": 0}, "mean_difference": -0.245, "mean_absolute_difference_as_percent_of_the_mean_size": 10.2, "mean_absolute_difference_in_changes_between_members_as_percent_of_their_mean_size": 32.0}, "r²SCAN against HSE06": {"on_each_member's_sign": {"agree": 4, "disagree": 0}, "on_each_pair's_order": {"agree": 6, "disagree": 0}, "mean_difference": -0.382, "mean_absolute_difference_as_percent_of_the_mean_size": 16.0, "mean_absolute_difference_in_changes_between_members_as_percent_of_their_mean_size": 2.7}}}, {"quantity": "the formation energy of charge +1, in eV, from the site with its H, with atoms exchanged with their elements and the Fermi level at the valence edge of 4H-SiC", "methods_and_checks": ["Plane-wave PAW DFT, with waves that fade out about a cutoff of 510 eV and end at 561, the one k-point (¼, ¼, ¼) and 0.01 eV of Gaussian smearing. The meta-GGA r²SCAN and the screened hybrid HSE06 each relaxed all the atoms, at a fixed lattice. Each cell is a periodic stack of 200 to 350 atoms or so, and a charge's images are corrected for in a model of layered dielectrics. Each charge has the lowest form that a search found near that site with the charge kept at the defect. Where a level lies outside the stack's gap, one of its charges is only metastable, and may lie several eV over a form that gives its carrier to the bands. A layer's band edges are calculated apart, in the same functional on a k-mesh, and lined up by the potential at its inner atoms. They are the bulk material's, and lack a thin layer's confinement, though a monolayer's are those of the lone sheet. A crystal's have r²SCAN's shift from spin–orbit coupling, which nothing else has, and a glass's lie in the tails of its bands. Against 10 measured levels of dangling bonds at Si and SiC under SiO₂, HSE06 was 0.58 eV off on average (28% of the gap). That failed our check, as it did no better between like cases than predicting no change. On Si its +1/0 levels were on average 0.31 eV too low (28%), and its 0/−1 levels 0.13 eV too high (12%). On SiC those of a C adatom over a second-layer C, which may not be the measured centre, were 2.01 eV too high (62%). On the hollow site, which was tried afterwards, its +1/0 level was 0.43 eV too low (13%), and its 0/−1 level 0.92 eV too high (28%). Against 46 measured levels of main-group defects in bulk crystals, placed in the middle of such stacks' channels, HSE06 gave a value for 43, and was 0.13 eV off on average (7% of the gap). That missed our marks, but beat predicting no change between like cases. Against 24 measured levels of transition metals placed likewise, HSE06 was 0.18 eV off on average (13% of the gap). That passed our check. Against 9 measured levels in insulators, which are less surely assigned, HSE06 gave a value for 7, and was 0.54 eV off on average (8% of the insulator's calculated gap), mostly too low. That missed our marks, but beat predicting no change between like cases. Against 36 measured valence offsets at insulators, HSE06 was 0.73 eV off on average (36% of their size), mostly too low. That missed our marks, but beat predicting no change between like cases. HSE06's isotropic hyperfine couplings were a median of 22% from 9 measured ones. That missed our marks, but beat predicting no change between like cases."], "members": [{"member": "a dangling bond on C, backed by three Si, 0.9 Å into the 4H-SiC from interface 1, 4H-SiC(11-20) under SiO₂ (at H161)", "HSE06": 2.34, "HISS": 2.32}, {"member": "a dangling bond on C, backed by three Si, 0.9 Å into the 4H-SiC from interface 2, 4H-SiC(11-20) under SiO₂ (at H163)", "note": "In r²SCAN the search found a lower electronic state for charge +1, whose energy is given without a relaxation of its own.", "HSE06": 2.16, "HISS": 2.11, "r²SCAN": 2.04}, {"member": "a dangling bond on Si, backed by three C, 0.8 Å into the 4H-SiC from interface 1, 4H-SiC(11-20) under SiO₂ (at H162)", "note": "In charge +1 the atoms ended in different forms in HSE06 and r²SCAN, so part of their difference is one of structure.", "HSE06": 0.03, "HISS": -0.16, "r²SCAN": 0.45}, {"member": "a dangling bond on Si, backed by three C, 0.8 Å into the 4H-SiC from interface 2, 4H-SiC(11-20) under SiO₂ (at H164)", "HSE06": -0.3, "HISS": -0.49, "r²SCAN": 0.12}], "agreement": {"margin": 0.05, "all methods": {"on_each_member's_sign": {"agree": 2, "disagree": 2}, "on_each_pair's_order": {"agree": 6, "disagree": 0}}, "HISS against HSE06": {"on_each_member's_sign": {"agree": 3, "disagree": 0, "too_close_to_tell": 1}, "on_each_pair's_order": {"agree": 6, "disagree": 0}, "mean_difference": -0.113, "mean_absolute_difference_as_percent_of_the_mean_size": 9.3, "mean_absolute_difference_in_changes_between_members_as_percent_of_their_mean_size": 6.5}, "r²SCAN against HSE06": {"on_each_member's_sign": {"agree": 1, "disagree": 1, "too_close_to_tell": 1}, "on_each_pair's_order": {"agree": 3, "disagree": 0}, "mean_difference": 0.24, "mean_absolute_difference_as_percent_of_the_mean_size": 38.6, "mean_absolute_difference_in_changes_between_members_as_percent_of_their_mean_size": 22.0}}}, {"quantity": "the formation energy of charge 0, in eV, from the site with its H, with atoms exchanged with their elements", "methods_and_checks": ["Plane-wave PAW DFT, with waves that fade out about a cutoff of 510 eV and end at 561, the one k-point (¼, ¼, ¼) and 0.01 eV of Gaussian smearing. The meta-GGA r²SCAN and the screened hybrid HSE06 each relaxed all the atoms, at a fixed lattice. Each cell is a periodic stack of 200 to 350 atoms or so, and a charge's images are corrected for in a model of layered dielectrics. Each charge has the lowest form that a search found near that site with the charge kept at the defect. Where a level lies outside the stack's gap, one of its charges is only metastable, and may lie several eV over a form that gives its carrier to the bands. A layer's band edges are calculated apart, in the same functional on a k-mesh, and lined up by the potential at its inner atoms. They are the bulk material's, and lack a thin layer's confinement, though a monolayer's are those of the lone sheet. A crystal's have r²SCAN's shift from spin–orbit coupling, which nothing else has, and a glass's lie in the tails of its bands. Against 10 measured levels of dangling bonds at Si and SiC under SiO₂, HSE06 was 0.58 eV off on average (28% of the gap). That failed our check, as it did no better between like cases than predicting no change. On Si its +1/0 levels were on average 0.31 eV too low (28%), and its 0/−1 levels 0.13 eV too high (12%). On SiC those of a C adatom over a second-layer C, which may not be the measured centre, were 2.01 eV too high (62%). On the hollow site, which was tried afterwards, its +1/0 level was 0.43 eV too low (13%), and its 0/−1 level 0.92 eV too high (28%). Against 46 measured levels of main-group defects in bulk crystals, placed in the middle of such stacks' channels, HSE06 gave a value for 43, and was 0.13 eV off on average (7% of the gap). That missed our marks, but beat predicting no change between like cases. Against 24 measured levels of transition metals placed likewise, HSE06 was 0.18 eV off on average (13% of the gap). That passed our check. Against 9 measured levels in insulators, which are less surely assigned, HSE06 gave a value for 7, and was 0.54 eV off on average (8% of the insulator's calculated gap), mostly too low. That missed our marks, but beat predicting no change between like cases. Against 36 measured valence offsets at insulators, HSE06 was 0.73 eV off on average (36% of their size), mostly too low. That missed our marks, but beat predicting no change between like cases. HSE06's isotropic hyperfine couplings were a median of 22% from 9 measured ones. That missed our marks, but beat predicting no change between like cases."], "members": [{"member": "a dangling bond on C, backed by three Si, 0.9 Å into the 4H-SiC from interface 1, 4H-SiC(11-20) under SiO₂ (at H161)", "HSE06": 2.2, "HISS": 2.23, "r²SCAN": 2.08}, {"member": "a dangling bond on C, backed by three Si, 0.9 Å into the 4H-SiC from interface 2, 4H-SiC(11-20) under SiO₂ (at H163)", "note": "In r²SCAN the search found a lower electronic state for charge +1, whose energy is given without a relaxation of its own.", "HSE06": 2.05, "HISS": 2.07, "r²SCAN": 1.92}, {"member": "a dangling bond on Si, backed by three C, 0.8 Å into the 4H-SiC from interface 1, 4H-SiC(11-20) under SiO₂ (at H162)", "note": "In charge +1 the atoms ended in different forms in HSE06 and r²SCAN, so part of their difference is one of structure.", "HSE06": 1.6, "HISS": 1.69, "r²SCAN": 1.57}, {"member": "a dangling bond on Si, backed by three C, 0.8 Å into the 4H-SiC from interface 2, 4H-SiC(11-20) under SiO₂ (at H164)", "HSE06": 1.39, "HISS": 1.49, "r²SCAN": 1.36}], "agreement": {"margin": 0.05, "all methods": {"on_each_member's_sign": {"agree": 4, "disagree": 0}, "on_each_pair's_order": {"agree": 6, "disagree": 0}}, "HISS against HSE06": {"on_each_member's_sign": {"agree": 4, "disagree": 0}, "on_each_pair's_order": {"agree": 6, "disagree": 0}, "mean_difference": 0.06, "mean_absolute_difference_as_percent_of_the_mean_size": 3.3, "mean_absolute_difference_in_changes_between_members_as_percent_of_their_mean_size": 10.4}, "r²SCAN against HSE06": {"on_each_member's_sign": {"agree": 4, "disagree": 0}, "on_each_pair's_order": {"agree": 6, "disagree": 0}, "mean_difference": -0.0775, "mean_absolute_difference_as_percent_of_the_mean_size": 4.3, "mean_absolute_difference_in_changes_between_members_as_percent_of_their_mean_size": 13.5}}}, {"quantity": "the formation energy of charge −1, in eV, from the site with its H, with atoms exchanged with their elements and the Fermi level at the valence edge of 4H-SiC", "methods_and_checks": ["Plane-wave PAW DFT, with waves that fade out about a cutoff of 510 eV and end at 561, the one k-point (¼, ¼, ¼) and 0.01 eV of Gaussian smearing. The meta-GGA r²SCAN and the screened hybrid HSE06 each relaxed all the atoms, at a fixed lattice. Each cell is a periodic stack of 200 to 350 atoms or so, and a charge's images are corrected for in a model of layered dielectrics. Each charge has the lowest form that a search found near that site with the charge kept at the defect. Where a level lies outside the stack's gap, one of its charges is only metastable, and may lie several eV over a form that gives its carrier to the bands. A layer's band edges are calculated apart, in the same functional on a k-mesh, and lined up by the potential at its inner atoms. They are the bulk material's, and lack a thin layer's confinement, though a monolayer's are those of the lone sheet. A crystal's have r²SCAN's shift from spin–orbit coupling, which nothing else has, and a glass's lie in the tails of its bands. Against 10 measured levels of dangling bonds at Si and SiC under SiO₂, HSE06 was 0.58 eV off on average (28% of the gap). That failed our check, as it did no better between like cases than predicting no change. On Si its +1/0 levels were on average 0.31 eV too low (28%), and its 0/−1 levels 0.13 eV too high (12%). On SiC those of a C adatom over a second-layer C, which may not be the measured centre, were 2.01 eV too high (62%). On the hollow site, which was tried afterwards, its +1/0 level was 0.43 eV too low (13%), and its 0/−1 level 0.92 eV too high (28%). Against 46 measured levels of main-group defects in bulk crystals, placed in the middle of such stacks' channels, HSE06 gave a value for 43, and was 0.13 eV off on average (7% of the gap). That missed our marks, but beat predicting no change between like cases. Against 24 measured levels of transition metals placed likewise, HSE06 was 0.18 eV off on average (13% of the gap). That passed our check. Against 9 measured levels in insulators, which are less surely assigned, HSE06 gave a value for 7, and was 0.54 eV off on average (8% of the insulator's calculated gap), mostly too low. That missed our marks, but beat predicting no change between like cases. Against 36 measured valence offsets at insulators, HSE06 was 0.73 eV off on average (36% of their size), mostly too low. That missed our marks, but beat predicting no change between like cases. HSE06's isotropic hyperfine couplings were a median of 22% from 9 measured ones. That missed our marks, but beat predicting no change between like cases."], "members": [{"member": "a dangling bond on C, backed by three Si, 0.9 Å into the 4H-SiC from interface 1, 4H-SiC(11-20) under SiO₂ (at H161)", "HSE06": 4.08, "HISS": 4.56, "r²SCAN": 3.57}, {"member": "a dangling bond on C, backed by three Si, 0.9 Å into the 4H-SiC from interface 2, 4H-SiC(11-20) under SiO₂ (at H163)", "note": "In r²SCAN the search found a lower electronic state for charge +1, whose energy is given without a relaxation of its own.", "HSE06": 3.99, "HISS": 4.47, "r²SCAN": 3.49}, {"member": "a dangling bond on Si, backed by three C, 0.8 Å into the 4H-SiC from interface 1, 4H-SiC(11-20) under SiO₂ (at H162)", "note": "In charge +1 the atoms ended in different forms in HSE06 and r²SCAN, so part of their difference is one of structure.", "HSE06": 4.42, "HISS": 5.02, "r²SCAN": 3.99}, {"member": "a dangling bond on Si, backed by three C, 0.8 Å into the 4H-SiC from interface 2, 4H-SiC(11-20) under SiO₂ (at H164)", "HSE06": 4.33, "HISS": 4.92, "r²SCAN": 3.93}], "agreement": {"margin": 0.05, "all methods": {"on_each_member's_sign": {"agree": 4, "disagree": 0}, "on_each_pair's_order": {"agree": 6, "disagree": 0}}, "HISS against HSE06": {"on_each_member's_sign": {"agree": 4, "disagree": 0}, "on_each_pair's_order": {"agree": 6, "disagree": 0}, "mean_difference": 0.537, "mean_absolute_difference_as_percent_of_the_mean_size": 12.8, "mean_absolute_difference_in_changes_between_members_as_percent_of_their_mean_size": 30.5}, "r²SCAN against HSE06": {"on_each_member's_sign": {"agree": 4, "disagree": 0}, "on_each_pair's_order": {"agree": 6, "disagree": 0}, "mean_difference": -0.46, "mean_absolute_difference_as_percent_of_the_mean_size": 10.9, "mean_absolute_difference_in_changes_between_members_as_percent_of_their_mean_size": 26.0}}}]}